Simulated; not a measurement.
{"formula": "SrAgZnF6", "space_group": "C2/c", "property": "dielectric response", "method": {"name": "r²SCAN finite displacements for the vibrations and the Born charges, by forces and Berry phases, and HSE06 perturbation theory for the electronic permittivity, at 0 K, in its magnetic order and averaged over that order's domains", "program": "dft", "known_error": "In our tests of this method on magnetic insulators in which HSE06 gave a value, most of them with a U, the electronic permittivity was typically 5% from the measured one (12 crystals, whose mean errors reached 10%), and the static one typically 7% (15, many measured at room temperature, whose mean errors reached 21%), but no tested crystal had a moment on a 4d or 5d metal."}, "notes": ["Perturbation theory here doesn't take r²SCAN with spin, so the electronic permittivity is HSE06's, on the same structure.", "The indices and the reflectance, at normal incidence, hold well below the gap and above the vibrations, and the polarisability is by Clausius and Mossotti's relation. A single permittivity is a mean over directions, and the single index and the reflectance follow from the mean electronic permittivity. The principal indices are listed lowest first, and the birefringence is their spread.", "Tensors have x along a and y in the plane of a and b, and a Born tensor is that of the atom at its site's listed position, with a row for each direction of the field. An element's sites are numbered in the structure's order.", "The listed frequencies are harmonic, at Γ and transverse, with each degenerate set given once. Stability away from Γ wasn't calculated.", "The remaining notes are on the crystal's structure and ground state.", "r²SCAN can choose the wrong magnetic order, or give one to a crystal that really has none."], "caution": "Some of these results are doubtful; see the notes after them.", "structure": {"cell": {"a": 5.735, "b": 9.347, "c": 10.311, "beta": 92.04}, "sites": [["Ag", "4e", 0, 0.3284, 0.25], ["Sr", "4a", 0, 0, 0], ["Zn", "4e", 0, 0.6687, 0.25], ["F", "8f", 0.14, 0.1915, 0.8702], ["F", "8f", 0.1446, 0.4977, 0.8572], ["F", "8f", 0.1912, 0.1675, 0.353]], "relaxed_in": "r²SCAN", "starting_structure": "a calculated one from the Alexandria database"}, "values": {"static_permittivity": 9.37, "electronic_permittivity": 2.32, "ionic_permittivity": 7.05, "refractive_index": 1.52, "principal_refractive_indices": [1.445, 1.53, 1.59], "birefringence": 0.145, "reflectance_below_the_gap": 0.043, "electronic_polarisability_Å3_per_formula_unit": 10.1, "static_permittivity_tensor": [[8.79, 0, 2.83], [0, 7.08, 0], [2.83, 0, 12.3]], "electronic_permittivity_tensor": [[2.26, 0, 0.12], [0, 2.53, 0], [0.12, 0, 2.17]], "born_charges_e": [{"site": "Ag", "mean": 2.03, "tensor": [[2.02, 0, 0.24], [0, 2.46, 0], [0.23, 0, 1.62]]}, {"site": "Sr", "mean": 2.58, "tensor": [[2.34, 0.11, 0.15], [-0.23, 2.6, -0.03], [-0.01, -0.04, 2.8]]}, {"site": "Zn", "mean": 2.21, "tensor": [[2.4, 0, -0.15], [0, 2.52, 0], [0.09, 0, 1.7]]}, {"site": "F1", "mean": -1.17, "tensor": [[-1.16, 0.05, 0.12], [0.03, -1.25, 0.36], [0.13, 0.4, -1.12]]}, {"site": "F2", "mean": -1.09, "tensor": [[-1.0, 0.1, -0.33], [0.18, -1.3, 0.18], [-0.4, 0.16, -0.97]]}, {"site": "F3", "mean": -1.15, "tensor": [[-1.22, 0.25, 0.09], [0.26, -1.24, 0.45], [0.12, 0.43, -0.98]]}], "infrared_active_frequencies_cm-1": [37, 89, 92, 97, 117, 118, 131, 138, 148, 148, 155, 180, 182, 193, 199, 226, 239, 241, 273, 278, 317, 346, 379, 385, 402, 413, 456], "permittivity_that_each_adds": [2.72, 0.48, 0.0, 0.21, 0.03, 0.0, 0.71, 0.11, 0.04, 0.69, 0.12, 0.05, 0.03, 0.04, 0.17, 0.06, 0.43, 0.01, 0.02, 0.09, 0.11, 0.37, 0.38, 0.14, 0.02, 0.0, 0.04], "other_optical_frequencies_cm-1": [67, 71, 75, 93, 117, 125, 158, 169, 172, 192, 196, 201, 232, 234, 250, 270, 276, 321, 350, 385, 404, 413, 454, 455], "highest_polar_longitudinal_frequency_cm-1": 497}, "ground_state": {"method": "r²SCAN", "program": "dft", "energy_above_hull_meV_per_atom": 69, "magnetic_order": "antiferromagnetic", "kind_of_order_is_decided_in_this_method": false}, "notes_on_the_results": {"notes": ["Of the 7.05 that the ions add to the mean permittivity, 2.72 comes from the vibration at 37 cm⁻¹ (kinetic energy 79% F), 0.71 from that at 131 cm⁻¹ (59% Sr and 34% F) and 0.69 from that at 148 cm⁻¹ (85% F). The polar vibrations' mean frequency, weighted by what each adds and taken over inverse squares, is 57 cm⁻¹.", "The lowest optical vibration's kinetic energy is 79% F, and the highest one's 91% F.", "Where the gap without exact exchange is narrow or closed, as it is here, HSE06's electronic permittivity can be far off.", "The structure's symmetry forbids piezoelectricity.", "For comparison, the crystal was relaxed again and calculated wholly in PBEsol, with a U of 5 eV on Ag. Its volume there is 0.5% smaller. Its gap on the k-mesh is then 1.49 eV. That gives a mean electronic permittivity of 2.67 and a static one of 8.63, with the lowest vibration at 51 cm⁻¹. That relaxation, and any run in PBEsol with phonons or Berry phases, count in this record's times, but not in its values.", "The remaining notes are on the crystal's structure and ground state.", "The crystal's relaxation began in space group P-31c with 18 atoms in the primitive cell, and didn't keep that symmetry.", "The magnetic order is undecided, since the lowest states are too close to rank with confidence.", "The gap depends on the order: in r²SCAN and on the same k-points, another state, with a net moment of 1.0 μB per formula unit, has a gap that is 0.06 eV narrower.", "Without a U, the gap in r²SCAN of a compound with moments on an open d shell can be several times too narrow."]}, "run_times": {"this_property": ["r²SCAN finite-difference Γ-point phonons with their ground state, 2 runs (18 atoms, spin-polarised): 40 min (96 k-points) and 2.3 h (360 k-points) on 16 vCPUs (Intel Xeon).", "r²SCAN single point with Berry-phase polarisation, 55 runs (18 atoms, 196 k-points, spin-polarised): 21 to 81 s each on 16 vCPUs, summing to 46 min.", "HSE06 single point (18 atoms, 32 k-points, spin-polarised): 2.3 min on 16 vCPUs (Intel Xeon).", "HSE06 DFPT permittivity and Born charges with their ground state (18 atoms, 32 k-points, further k-points of its own for the field's response, spin-polarised): 24 min on 32 vCPUs (Intel Xeon).", "PBEsol+U single point, 4 runs (spin-polarised): from 11 s (36 atoms, 16 k-points) to 3.3 min (36 atoms, 84 k-points) on 16 vCPUs, summing to 4.8 min.", "PBEsol+U search for the lowest filling of the orbitals (36 atoms, 8 k-points, spin-polarised, light settings): 2.3 min on 4 vCPUs (Intel Xeon).", "PBEsol+U relaxation (36 atoms, 16 k-points, spin-polarised, 6 steps): 51 s on 16 vCPUs (Intel Xeon).", "PBEsol+U single point with band energies, 2 runs (18 atoms, 168 k-points, spin-polarised): 63 s (bands at 75 k-points) and 1.7 min (bands at 136 k-points) on 16 vCPUs (Intel Xeon).", "PBEsol+U DFPT Γ-point phonons, permittivity and Born charges with their ground state (18 atoms, 60 k-points, further k-points of its own for the field's response, spin-polarised): 7.6 min on 16 vCPUs (Intel Xeon).", "Together these used 77 vCPU-hours."]}}